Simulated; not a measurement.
{"series": "Core levels of compounds of Zr, as free molecules", "what_changes": "the ligands", "about": "These values are gathered from the members' own records, and the series may have further members that aren't given here. A pair of members is compared in the methods that have both. The methods disagree on it if two put it in opposite orders, each by more than any stated margin, and it's otherwise too close to tell if one is within that margin. Signs are counted likewise. A percentage is null where the mean size is within the margin. Agreement between methods doesn't show that they're right.", "quantities": [{"quantity": "Zr 3d5/2 binding energy from the vacuum level, in eV", "methods_and_checks": ["Plane-wave PAW DFT in VASP 6.6.1, as the difference of total energies with and without a core hole, corrected on a surface for the hole's periodic images. Each functional takes the same structure, which r²SCAN+rVV10 in our DFT code relaxed, mostly from a learned potential's proposal. Each element's binding energies are tied to one measured line, so the functionals' agreement on their size shows little, and it's their changes between members that test them. The runs have a frozen core, and on our test molecules r²SCAN's 2p shifts of Al, Si, P and S were on average 6 to 7% larger than all-electron PySCF's, by up to 0.6 eV, and some metals' were off by as large a share or more. A small shift whose initial- and final-state parts nearly cancel can be off by a larger one. A member with unlike atoms of an element gives the sort that its note names. Unless the quantity names an element, that atom can be of another element from one member to the next, as the one that binds comes first. Outside metals each face has its own zero, its vacuum level, so a change of binding energy between faces includes that of their potentials, and spectra wouldn't show it as it stands. Members can differ in their site and coverage, and their own records have the known errors."], "members": [{"member": "ZrF4", "note": "3d5/2 of Zr bonded to 4 F; its sort is unchecked against measurements", "r²SCAN": 190.65, "HSE06": 190.77, "RPBE": 190.27, "PBEsol": 190.3}, {"member": "ZrCl4", "note": "3d5/2 of Zr bonded to 4 Cl; its sort is unchecked against measurements", "r²SCAN": 189.35, "HSE06": 189.35, "RPBE": 188.99, "PBEsol": 188.95}, {"member": "ZrBr4", "note": "3d5/2 of Zr bonded to 4 Br; its sort is unchecked against measurements", "r²SCAN": 188.8, "HSE06": 188.78, "RPBE": 188.39, "PBEsol": 188.41}, {"member": "ZrI4", "note": "3d5/2 of Zr bonded to 4 I; its sort is unchecked against measurements", "r²SCAN": 188.07, "HSE06": 188.08, "RPBE": 187.68, "PBEsol": 187.72}, {"member": "Zr(OMe)4", "note": "3d5/2 of Zr bonded to 4 O; its sort is unchecked against measurements", "r²SCAN": 186.91, "HSE06": 186.98, "RPBE": 186.65, "PBEsol": 186.58}, {"member": "ZrCp2Cl2", "note": "3d5/2 of Zr bonded to 2 Cl and 10 C; its sort is unchecked against measurements", "r²SCAN": 187.14, "HSE06": 186.98, "RPBE": 186.88, "PBEsol": 186.9}, {"member": "ZrCp2Me2", "note": "3d5/2 of Zr bonded to 12 C; its sort is unchecked against measurements", "r²SCAN": 185.81, "HSE06": 185.59, "RPBE": 185.64, "PBEsol": 185.66}, {"member": "Zr(OEt)4", "note": "3d5/2 of Zr bonded to 4 O; its sort is unchecked against measurements", "r²SCAN": 186.72, "HSE06": 186.78, "RPBE": 186.44, "PBEsol": 186.39}, {"member": "Zr(MeCp)2Me(OMe)", "note": "3d5/2 of Zr bonded to O and 11 C; its sort is unchecked against measurements", "r²SCAN": 185.8, "HSE06": 185.63, "RPBE": 185.59, "PBEsol": 185.59}, {"member": "Zr(NMe2)4", "note": "3d5/2 of Zr bonded to 4 N; its sort is unchecked against measurements", "r²SCAN": 185.22, "HSE06": 185.22, "RPBE": 185.03, "PBEsol": 184.93}, {"member": "ZrCp(NMe2)3", "note": "3d5/2 of Zr bonded to 3 N and 5 C; its sort is unchecked against measurements", "r²SCAN": 185.46, "HSE06": 185.4, "RPBE": 185.26, "PBEsol": 185.19}, {"member": "Zr(OiPr)4", "note": "3d5/2 of Zr bonded to 4 O; its sort is unchecked against measurements", "r²SCAN": 186.58, "HSE06": 186.64, "RPBE": 186.3, "PBEsol": 186.26}, {"member": "Zr(NEtMe)4", "note": "3d5/2 of Zr bonded to 4 N; its sort is unchecked against measurements", "r²SCAN": 185.15, "HSE06": 185.15, "RPBE": 184.95, "PBEsol": 184.87}, {"member": "Zr(OtBu)4", "note": "3d5/2 of Zr bonded to 4 O; its sort is unchecked against measurements", "r²SCAN": 186.44, "HSE06": 186.5, "RPBE": 186.15, "PBEsol": 186.13}, {"member": "Zr(NEt2)4", "note": "3d5/2 of Zr bonded to 4 N; its sort is unchecked against measurements", "r²SCAN": 185.09, "HSE06": 185.09, "RPBE": 184.88, "PBEsol": 184.82}], "agreement": {"margin": 0.1, "all methods": {"on_each_member's_sign": {"agree": 15, "disagree": 0}, "on_each_pair's_order": {"agree": 101, "disagree": 0, "too_close_to_tell": 4}}, "HSE06 against r²SCAN": {"on_each_member's_sign": {"agree": 15, "disagree": 0}, "on_each_pair's_order": {"agree": 101, "disagree": 0, "too_close_to_tell": 4}, "mean_difference": -0.0167, "mean_absolute_difference_as_percent_of_the_mean_size": 0.0, "mean_absolute_difference_in_changes_between_members_as_percent_of_their_mean_size": 5.7}, "RPBE against r²SCAN": {"on_each_member's_sign": {"agree": 15, "disagree": 0}, "on_each_pair's_order": {"agree": 102, "disagree": 0, "too_close_to_tell": 3}, "mean_difference": -0.273, "mean_absolute_difference_as_percent_of_the_mean_size": 0.1, "mean_absolute_difference_in_changes_between_members_as_percent_of_their_mean_size": 4.9}, "PBEsol against r²SCAN": {"on_each_member's_sign": {"agree": 15, "disagree": 0}, "on_each_pair's_order": {"agree": 102, "disagree": 0, "too_close_to_tell": 3}, "mean_difference": -0.299, "mean_absolute_difference_as_percent_of_the_mean_size": 0.2, "mean_absolute_difference_in_changes_between_members_as_percent_of_their_mean_size": 4.1}}}, {"quantity": "Cl 2p3/2 binding energy from the vacuum level, in eV", "methods_and_checks": ["Plane-wave PAW DFT in VASP 6.6.1, as the difference of total energies with and without a core hole, corrected on a surface for the hole's periodic images. Each functional takes the same structure, which r²SCAN+rVV10 in our DFT code relaxed, mostly from a learned potential's proposal. Each element's binding energies are tied to one measured line, so the functionals' agreement on their size shows little, and it's their changes between members that test them. The runs have a frozen core, and on our test molecules r²SCAN's 2p shifts of Al, Si, P and S were on average 6 to 7% larger than all-electron PySCF's, by up to 0.6 eV, and some metals' were off by as large a share or more. A small shift whose initial- and final-state parts nearly cancel can be off by a larger one. A member with unlike atoms of an element gives the sort that its note names. Unless the quantity names an element, that atom can be of another element from one member to the next, as the one that binds comes first. Outside metals each face has its own zero, its vacuum level, so a change of binding energy between faces includes that of their potentials, and spectra wouldn't show it as it stands. Members can differ in their site and coverage, and their own records have the known errors."], "members": [{"member": "ZrCl4", "note": "2p3/2 of Cl bonded to Zr; its sort is unchecked against measurements", "r²SCAN": 206.0, "HSE06": 206.03, "RPBE": 205.9, "PBEsol": 206.01}, {"member": "ZrCp2Cl2", "note": "2p3/2 of Cl bonded to Zr; its sort is unchecked against measurements", "r²SCAN": 204.1, "HSE06": 204.07, "RPBE": 204.04, "PBEsol": 204.18}], "agreement": {"margin": 0.1, "all methods": {"on_each_member's_sign": {"agree": 2, "disagree": 0}, "on_each_pair's_order": {"agree": 1, "disagree": 0}}, "HSE06 against r²SCAN": {"on_each_member's_sign": {"agree": 2, "disagree": 0}, "on_each_pair's_order": {"agree": 1, "disagree": 0}, "mean_difference": 0.0, "mean_absolute_difference_as_percent_of_the_mean_size": 0.0, "mean_absolute_difference_in_changes_between_members_as_percent_of_their_mean_size": 3.2}, "RPBE against r²SCAN": {"on_each_member's_sign": {"agree": 2, "disagree": 0}, "on_each_pair's_order": {"agree": 1, "disagree": 0}, "mean_difference": -0.08, "mean_absolute_difference_as_percent_of_the_mean_size": 0.0, "mean_absolute_difference_in_changes_between_members_as_percent_of_their_mean_size": 2.1}, "PBEsol against r²SCAN": {"on_each_member's_sign": {"agree": 2, "disagree": 0}, "on_each_pair's_order": {"agree": 1, "disagree": 0}, "mean_difference": 0.045, "mean_absolute_difference_as_percent_of_the_mean_size": 0.0, "mean_absolute_difference_in_changes_between_members_as_percent_of_their_mean_size": 3.7}}}, {"quantity": "C 1s binding energy from the vacuum level, in eV", "methods_and_checks": ["Plane-wave PAW DFT in VASP 6.6.1, as the difference of total energies with and without a core hole, corrected on a surface for the hole's periodic images. Each functional takes the same structure, which r²SCAN+rVV10 in our DFT code relaxed, mostly from a learned potential's proposal. Each element's binding energies are tied to one measured line, so the functionals' agreement on their size shows little, and it's their changes between members that test them. The runs have a frozen core, and on our test molecules r²SCAN's 2p shifts of Al, Si, P and S were on average 6 to 7% larger than all-electron PySCF's, by up to 0.6 eV, and some metals' were off by as large a share or more. A small shift whose initial- and final-state parts nearly cancel can be off by a larger one. A member with unlike atoms of an element gives the sort that its note names. Unless the quantity names an element, that atom can be of another element from one member to the next, as the one that binds comes first. Outside metals each face has its own zero, its vacuum level, so a change of binding energy between faces includes that of their potentials, and spectra wouldn't show it as it stands. Members can differ in their site and coverage, and their own records have the known errors."], "members": [{"member": "Zr(OMe)4", "note": "1s of C bonded to 3 H and O; its sort is unchecked against measurements", "r²SCAN": 291.9, "HSE06": 291.94, "RPBE": 291.8, "PBEsol": 291.86}, {"member": "ZrCp2Cl2", "note": "1s of C bonded to H, 2 C and Zr; its sort is unchecked against measurements", "r²SCAN": 290.52, "HSE06": 290.6, "RPBE": 290.41, "PBEsol": 290.6}, {"member": "ZrCp2Me2", "note": "1s of C bonded to H, 2 C and Zr; its sort is unchecked against measurements", "r²SCAN": 290.1, "HSE06": 290.18, "RPBE": 290.01, "PBEsol": 290.19}, {"member": "Zr(OEt)4", "note": "1s of C bonded to 3 H and C; its sort is unchecked against measurements", "r²SCAN": 290.32, "HSE06": 290.34, "RPBE": 290.27, "PBEsol": 290.34}, {"member": "Zr(MeCp)2Me(OMe)", "note": "1s of C bonded to H, 2 C and Zr; only 4 of the 8 such atoms; its sort is unchecked against measurements", "r²SCAN": 289.71, "HSE06": 289.8, "RPBE": 289.64, "PBEsol": 289.82}, {"member": "Zr(NMe2)4", "note": "1s of C bonded to 3 H and N; its sort is unchecked against measurements", "r²SCAN": 290.82, "HSE06": 290.84, "RPBE": 290.74, "PBEsol": 290.79}, {"member": "ZrCp(NMe2)3", "note": "1s of C bonded to H, 2 C and Zr; its sort is unchecked against measurements", "r²SCAN": 289.84, "HSE06": 289.95, "RPBE": 289.74, "PBEsol": 289.9}, {"member": "Zr(OiPr)4", "note": "1s of C bonded to 3 H and C; its sort is unchecked against measurements", "r²SCAN": 290.16, "HSE06": 290.18, "RPBE": 290.11, "PBEsol": 290.18}, {"member": "Zr(NEtMe)4", "note": "1s of C bonded to 3 H and C; its sort is unchecked against measurements", "r²SCAN": 290.08, "HSE06": 290.09, "RPBE": 290.04, "PBEsol": 290.08}, {"member": "Zr(OtBu)4", "note": "1s of C bonded to 3 H and C; its sort is unchecked against measurements", "r²SCAN": 290.01, "HSE06": 290.04, "RPBE": 289.97, "PBEsol": 290.04}, {"member": "Zr(NEt2)4", "note": "1s of C bonded to 3 H and C; its sort is unchecked against measurements", "r²SCAN": 289.95, "HSE06": 289.97, "RPBE": 289.91, "PBEsol": 289.98}], "agreement": {"margin": 0.1, "all methods": {"on_each_member's_sign": {"agree": 11, "disagree": 0}, "on_each_pair's_order": {"agree": 44, "disagree": 0, "too_close_to_tell": 11}}, "HSE06 against r²SCAN": {"on_each_member's_sign": {"agree": 11, "disagree": 0}, "on_each_pair's_order": {"agree": 47, "disagree": 0, "too_close_to_tell": 8}, "mean_difference": 0.0473, "mean_absolute_difference_as_percent_of_the_mean_size": 0.0, "mean_absolute_difference_in_changes_between_members_as_percent_of_their_mean_size": 6.4}, "RPBE against r²SCAN": {"on_each_member's_sign": {"agree": 11, "disagree": 0}, "on_each_pair's_order": {"agree": 47, "disagree": 0, "too_close_to_tell": 8}, "mean_difference": -0.07, "mean_absolute_difference_as_percent_of_the_mean_size": 0.0, "mean_absolute_difference_in_changes_between_members_as_percent_of_their_mean_size": 5.1}, "PBEsol against r²SCAN": {"on_each_member's_sign": {"agree": 11, "disagree": 0}, "on_each_pair's_order": {"agree": 46, "disagree": 0, "too_close_to_tell": 9}, "mean_difference": 0.0336, "mean_absolute_difference_as_percent_of_the_mean_size": 0.0, "mean_absolute_difference_in_changes_between_members_as_percent_of_their_mean_size": 9.0}}}, {"quantity": "O 1s binding energy from the vacuum level, in eV", "methods_and_checks": ["Plane-wave PAW DFT in VASP 6.6.1, as the difference of total energies with and without a core hole, corrected on a surface for the hole's periodic images. Each functional takes the same structure, which r²SCAN+rVV10 in our DFT code relaxed, mostly from a learned potential's proposal. Each element's binding energies are tied to one measured line, so the functionals' agreement on their size shows little, and it's their changes between members that test them. The runs have a frozen core, and on our test molecules r²SCAN's 2p shifts of Al, Si, P and S were on average 6 to 7% larger than all-electron PySCF's, by up to 0.6 eV, and some metals' were off by as large a share or more. A small shift whose initial- and final-state parts nearly cancel can be off by a larger one. A member with unlike atoms of an element gives the sort that its note names. Unless the quantity names an element, that atom can be of another element from one member to the next, as the one that binds comes first. Outside metals each face has its own zero, its vacuum level, so a change of binding energy between faces includes that of their potentials, and spectra wouldn't show it as it stands. Members can differ in their site and coverage, and their own records have the known errors."], "members": [{"member": "Zr(OMe)4", "note": "1s of O bonded to C and Zr; its sort is unchecked against measurements", "r²SCAN": 536.77, "HSE06": 536.77, "RPBE": 536.66, "PBEsol": 536.89}, {"member": "Zr(OEt)4", "note": "1s of O bonded to C and Zr; its sort is unchecked against measurements", "r²SCAN": 536.5, "HSE06": 536.49, "RPBE": 536.37, "PBEsol": 536.61}, {"member": "Zr(MeCp)2Me(OMe)", "note": "1s of O bonded to C and Zr; its sort is unchecked against measurements", "r²SCAN": 536.37, "HSE06": 536.27, "RPBE": 536.26, "PBEsol": 536.54}, {"member": "Zr(OiPr)4", "note": "1s of O bonded to C and Zr; its sort is unchecked against measurements", "r²SCAN": 536.29, "HSE06": 536.27, "RPBE": 536.15, "PBEsol": 536.41}, {"member": "Zr(OtBu)4", "note": "1s of O bonded to C and Zr; its sort is unchecked against measurements", "r²SCAN": 536.1, "HSE06": 536.09, "RPBE": 535.96, "PBEsol": 536.22}], "agreement": {"margin": 0.1, "all methods": {"on_each_member's_sign": {"agree": 5, "disagree": 0}, "on_each_pair's_order": {"agree": 8, "disagree": 0, "too_close_to_tell": 2}}, "HSE06 against r²SCAN": {"on_each_member's_sign": {"agree": 5, "disagree": 0}, "on_each_pair's_order": {"agree": 9, "disagree": 0, "too_close_to_tell": 1}, "mean_difference": -0.028, "mean_absolute_difference_as_percent_of_the_mean_size": 0.0, "mean_absolute_difference_in_changes_between_members_as_percent_of_their_mean_size": 13.5}, "RPBE against r²SCAN": {"on_each_member's_sign": {"agree": 5, "disagree": 0}, "on_each_pair's_order": {"agree": 9, "disagree": 0, "too_close_to_tell": 1}, "mean_difference": -0.126, "mean_absolute_difference_as_percent_of_the_mean_size": 0.0, "mean_absolute_difference_in_changes_between_members_as_percent_of_their_mean_size": 5.8}, "PBEsol against r²SCAN": {"on_each_member's_sign": {"agree": 5, "disagree": 0}, "on_each_pair's_order": {"agree": 8, "disagree": 0, "too_close_to_tell": 2}, "mean_difference": 0.128, "mean_absolute_difference_as_percent_of_the_mean_size": 0.0, "mean_absolute_difference_in_changes_between_members_as_percent_of_their_mean_size": 7.7}}}, {"quantity": "N 1s binding energy from the vacuum level, in eV", "methods_and_checks": ["Plane-wave PAW DFT in VASP 6.6.1, as the difference of total energies with and without a core hole, corrected on a surface for the hole's periodic images. Each functional takes the same structure, which r²SCAN+rVV10 in our DFT code relaxed, mostly from a learned potential's proposal. Each element's binding energies are tied to one measured line, so the functionals' agreement on their size shows little, and it's their changes between members that test them. The runs have a frozen core, and on our test molecules r²SCAN's 2p shifts of Al, Si, P and S were on average 6 to 7% larger than all-electron PySCF's, by up to 0.6 eV, and some metals' were off by as large a share or more. A small shift whose initial- and final-state parts nearly cancel can be off by a larger one. A member with unlike atoms of an element gives the sort that its note names. Unless the quantity names an element, that atom can be of another element from one member to the next, as the one that binds comes first. Outside metals each face has its own zero, its vacuum level, so a change of binding energy between faces includes that of their potentials, and spectra wouldn't show it as it stands. Members can differ in their site and coverage, and their own records have the known errors."], "members": [{"member": "Zr(NMe2)4", "note": "1s of N bonded to 2 C and Zr; its sort is unchecked against measurements", "r²SCAN": 402.84, "HSE06": 402.87, "RPBE": 402.79, "PBEsol": 403.01}, {"member": "ZrCp(NMe2)3", "note": "1s of N bonded to 2 C and Zr; its sort is unchecked against measurements", "r²SCAN": 402.87, "HSE06": 402.88, "RPBE": 402.82, "PBEsol": 403.07}, {"member": "Zr(NEtMe)4", "note": "1s of N bonded to 2 C and Zr; its sort is unchecked against measurements", "r²SCAN": 402.65, "HSE06": 402.67, "RPBE": 402.59, "PBEsol": 402.83}, {"member": "Zr(NEt2)4", "note": "1s of N bonded to 2 C and Zr; its sort is unchecked against measurements", "r²SCAN": 402.49, "HSE06": 402.56, "RPBE": 402.42, "PBEsol": 402.67}], "agreement": {"margin": 0.1, "all methods": {"on_each_member's_sign": {"agree": 4, "disagree": 0}, "on_each_pair's_order": {"agree": 5, "disagree": 0, "too_close_to_tell": 1}}, "HSE06 against r²SCAN": {"on_each_member's_sign": {"agree": 4, "disagree": 0}, "on_each_pair's_order": {"agree": 5, "disagree": 0, "too_close_to_tell": 1}, "mean_difference": 0.0325, "mean_absolute_difference_as_percent_of_the_mean_size": 0.0, "mean_absolute_difference_in_changes_between_members_as_percent_of_their_mean_size": 14.3}, "RPBE against r²SCAN": {"on_each_member's_sign": {"agree": 4, "disagree": 0}, "on_each_pair's_order": {"agree": 5, "disagree": 0, "too_close_to_tell": 1}, "mean_difference": -0.0575, "mean_absolute_difference_as_percent_of_the_mean_size": 0.0, "mean_absolute_difference_in_changes_between_members_as_percent_of_their_mean_size": 5.3}, "PBEsol against r²SCAN": {"on_each_member's_sign": {"agree": 4, "disagree": 0}, "on_each_pair's_order": {"agree": 5, "disagree": 0, "too_close_to_tell": 1}, "mean_difference": 0.183, "mean_absolute_difference_as_percent_of_the_mean_size": 0.0, "mean_absolute_difference_in_changes_between_members_as_percent_of_their_mean_size": 6.8}}}]}